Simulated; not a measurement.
{"material": "amorphous SiO₂/largely crystalline HfO₂ with an oxide layer of 75% La and 25% B", "family": "dipole layers between amorphous silica and largely crystalline hafnia", "design": {"dopant": "B", "codopant": "La", "share": 75}, "added_cations_1e14_per_cm2": {"B": 1.81, "La": 5.44}, "method": "Learned potentials made this structure. NEP89 quenched the two films, and PET-MAD relaxed them, and then, with every mass set to 25 u, melted the middle of the stack at 5000 K, held it at 3200 K for 4.5 ps, cooled it to 1400 K in 9 ps and then to 100 K, and relaxed it. r²SCAN at 500 eV (PAW, Γ point, dipole correction) then relaxed it for up to 12 steps, towards 0.12 eV/Å. Atoms tagged 0 stayed where the potentials put them, and those tagged 2 moved as one body. The undoped stacks' and crystalline oxides' values were calculated beforehand in the DFT code, with the same PAW files. A threshold shift is the vacuum step of a blank, which is the same stack with a layer of HfO₂, less this stack's.", "check_against_measurements": "This method missed its check: for six elements, differences between mean shifts were 0.32 V off, where 0.25 was allowed and predicting no change gives 0.44. That supports a large change's direction, and not its size. The other quantities are unchecked.", "limits": "There is no silicon channel, gate metal or fixed charge, and the layer was put at the interface by hand. The potentials have no explicit long-range electrostatics. PET-MAD's energies favour large dipoles more than r²SCAN's do, so it probably exaggerates differences between layers. The slab's free faces can set its gap. The melt's height is fixed by an assumed volume for each oxide, which the added thickness mostly repeats.", "note": "This is one small glass. Its step scatters from glass to glass by 0.6 to 1.2 V, depending on the layer, so only the mean of many is a prediction. A state's shares are as the DFT code divides it among the atoms, and another division would give other shares.", "zero_of_the_shifts": "The blank only adds HfO₂ to HfO₂, which should shift nothing, yet its vacuum step lies 0.26 ± 0.05 V from that of the stack with no layer, for an unknown cause. So the zero of these shifts is unsure by about that much, and those from the blank were mostly more negative than the measured ones.", "threshold_shift_of_all_cells_V": {"mean": -0.609, "standard_error": 0.068, "cells": 127, "mean_from_the_stack_with_no_layer": -0.345}, "r2SCAN": {"vacuum_step_hafnia_less_silica_eV": -1.008, "slab_gap_eV": 4.312, "highest_filled_state_shares": {"O": 0.92, "Si": 0.03, "Hf": 0.0, "B": 0.0, "La": 0.05}, "lowest_empty_state_shares": {"O": 0.4, "Si": 0.0, "Hf": 0.59, "B": 0.0, "La": 0.01}, "threshold_shift_V": -0.694, "largest_force_left_eV_per_angstrom": 0.435, "dopants": {"B": {"effective_coordination_number": 2.89, "oxygen_bond_angstrom": 1.367, "share_of_its_oxygens_on_Si": 0.0, "share_of_its_oxygens_on_Hf": 0.83}, "La": {"effective_coordination_number": 5.01, "oxygen_bond_angstrom": 2.398, "share_of_its_oxygens_on_Si": 0.65, "share_of_its_oxygens_on_Hf": 0.54}}, "Si_O_Si_bridges": 39, "oxygens_on_one_Si": 18, "O_O_bonds": 0}, "structure_from_the_learned_potentials": {"cell_angstrom": [10.5, 10.5, 29.0], "elements": "O O O O O Si Si Si Si O Si Si O O O O O O O O Si Si O O Si Si O O O O Si O O Si Si O O Si O O Si Si Si Si O Si O O O O O O Si Si O O O Si O O O O O Si O O O O O Si O O Hf O Hf Hf Hf Hf O O O O O O O O O O O Hf O O O O O O O O O O O O O O Hf Hf Hf O O O O O Hf Hf Hf O O O O O Hf Hf Hf Hf Hf Hf O Hf O Hf Hf O O O O O Hf Hf O O Hf O O O B La La O O O La O O O B O O O O O La La La O", "tags": "01101001111001001110010101100011110000111111101110000111000000000011100122111121112121122122212112121221121221212121121212212222112211112122211211111111111111111111", "positions_angstrom": [[1.5, 6.109, 8.47], [1.282, 9.824, 10.684], [8.068, 1.191, 15.446], [9.453, 1.032, 5.143], [8.991, 7.124, 15.956], [4.208, 8.184, 6.148], [9.647, 2.476, 5.938], [9.197, 6.965, 14.333], [1.612, 6.718, 13.336], [6.097, 0.744, 10.635], [7.925, 4.821, 9.326], [3.072, 6.487, 8.337], [7.533, 4.379, 7.84], [4.249, 8.475, 18.095], [8.498, 3.562, 5.525], [2.8, 2.696, 7.462], [2.371, 1.466, 9.836], [9.894, 0.036, 16.698], [5.943, 7.552, 11.552], [9.347, 2.106, 7.501], [7.524, 4.675, 6.253], [9.616, 1.509, 15.933], [7.769, 8.031, 7.582], [2.549, 0.871, 12.52], [6.704, 9.218, 7.612], [10.486, 6.624, 8.772], [9.746, 8.946, 12.04], [3.265, 4.152, 5.378], [8.193, 6.123, 5.869], [9.105, 8.671, 5.342], [2.483, 0.316, 11.016], [3.872, 9.933, 10.765], [8.959, 0.844, 9.685], [8.874, 2.154, 10.759], [9.963, 10.041, 5.655], [0.976, 9.902, 5.135], [5.645, 8.907, 6.427], [2.952, 1.328, 8.327], [7.913, 1.651, 12.017], [5.238, 2.503, 12.51], [5.368, 6.275, 10.662], [6.314, 1.342, 12.154], [0.505, 8.509, 11.187], [4.95, 3.075, 14.04], [9.412, 5.512, 9.248], [2.338, 2.895, 5.906], [10.304, 2.509, 11.32], [4.004, 6.584, 9.742], [6.746, 5.828, 9.799], [3.351, 7.867, 7.502], [0.69, 3.065, 5.774], [9.98, 10.101, 7.277], [4.397, 5.188, 6.016], [5.059, 10.371, 9.761], [5.946, 9.179, 9.086], [5.197, 5.173, 11.811], [5.934, 4.643, 5.813], [2.359, 10.478, 5.75], [3.961, 5.355, 7.585], [3.424, 9.337, 5.328], [2.252, 0.192, 7.382], [2.692, 1.472, 5.156], [4.458, 0.77, 8.591], [8.807, 7.499, 6.475], [10.143, 7.243, 7.338], [4.354, 6.725, 5.401], [10.439, 7.804, 9.84], [6.42, 3.376, 14.666], [8.07, 3.449, 10.172], [9.003, 0.622, 8.058], [7.481, 0.161, 7.629], [3.048, 7.145, 14.018], [3.909, 4.994, 23.436], [5.059, 3.243, 23.861], [7.975, 8.644, 19.76], [5.502, 6.704, 18.195], [0.169, 3.369, 18.607], [0.174, 10.182, 18.561], [10.309, 3.253, 23.865], [1.447, 10.171, 20.22], [4.208, 6.676, 19.882], [6.844, 5.286, 18.091], [2.617, 3.251, 23.812], [5.642, 10.3, 16.171], [5.379, 4.994, 22.047], [9.605, 5.197, 18.873], [7.035, 6.813, 20.154], [5.378, 8.496, 22.044], [10.305, 10.252, 23.86], [5.324, 10.152, 18.367], [7.864, 10.25, 23.81], [7.906, 8.5, 21.853], [5.38, 1.498, 22.042], [9.106, 2.982, 19.812], [2.614, 10.248, 23.807], [9.112, 0.038, 19.75], [2.255, 7.233, 16.46], [2.658, 1.503, 21.852], [4.445, 1.773, 14.884], [2.656, 8.502, 21.848], [3.918, 5.544, 17.662], [5.056, 10.246, 23.857], [5.054, 6.744, 23.859], [0.289, 7.306, 14.164], [6.232, 1.812, 16.106], [1.244, 10.253, 22.334], [2.718, 1.434, 19.733], [7.907, 4.999, 21.855], [10.305, 6.749, 23.861], [1.184, 1.488, 18.406], [7.862, 6.753, 23.81], [1.534, 4.717, 17.988], [6.498, 3.247, 22.335], [7.734, 1.567, 19.764], [1.248, 3.253, 22.336], [6.594, 10.199, 20.16], [4.093, 1.349, 18.06], [7.909, 1.502, 21.854], [2.664, 9.565, 15.919], [7.866, 3.25, 23.812], [2.846, 5.101, 19.52], [3.907, 8.496, 23.433], [9.157, 8.499, 23.438], [7.844, 4.842, 19.691], [6.494, 6.746, 22.336], [9.16, 4.999, 23.439], [2.613, 6.751, 23.803], [3.912, 1.496, 23.436], [1.613, 6.763, 20.043], [3.674, 5.971, 15.65], [6.495, 10.248, 22.335], [0.128, 8.502, 22.048], [6.619, 3.228, 20.228], [1.542, 3.291, 20.228], [3.9, 3.256, 19.276], [3.937, 10.23, 19.918], [9.161, 1.502, 23.439], [2.95, 8.388, 19.736], [0.13, 1.505, 22.048], [2.658, 4.996, 21.85], [1.242, 6.75, 22.332], [6.804, 8.552, 18.085], [6.896, 1.108, 17.988], [0.128, 5.0, 22.046], [2.314, 8.58, 16.734], [0.175, 6.659, 17.524], [6.416, 5.842, 13.584], [6.167, 0.049, 13.127], [7.99, 8.069, 13.873], [0.121, 1.828, 14.744], [7.831, 9.246, 15.98], [1.544, 7.498, 11.901], [8.683, 5.61, 13.658], [9.616, 2.688, 17.043], [4.504, 2.694, 18.164], [1.457, 5.13, 13.303], [4.054, 4.385, 14.349], [5.332, 3.202, 17.269], [1.687, 8.838, 18.007], [5.397, 6.804, 15.843], [3.953, 10.042, 14.2], [7.604, 9.1, 11.692], [1.105, 2.908, 13.074], [9.58, 8.359, 18.645]]}, "structure_after_r2SCAN": {"cell_angstrom": [10.5, 10.5, 29.0], "elements": "O O O O O Si Si Si Si O Si Si O O O O O O O O Si Si O O Si Si O O O O Si O O Si Si O O Si O O Si Si Si Si O Si O O O O O O Si Si O O O Si O O O O O Si O O O O O Si O O Hf O Hf Hf Hf Hf O O O O O O O O O O O Hf O O O O O O O O O O O O O O Hf Hf Hf O O O O O Hf Hf Hf O O O O O Hf Hf Hf Hf Hf Hf O Hf O Hf Hf O O O O O Hf Hf O O Hf O O O B La La O O O La O O O B O O O O O La La La O", "tags": "01101001111001001110010101100011110000111111101110000111000000000011100122111121112121122122212112121221121221212121121212212222112211112122211211111111111111111111", "positions_angstrom": [[1.5, 6.109, 8.47], [1.428, 9.533, 10.697], [7.874, 0.977, 15.224], [9.453, 1.032, 5.143], [8.691, 6.762, 15.73], [4.208, 8.184, 6.148], [9.647, 2.476, 5.938], [9.032, 6.872, 14.144], [1.416, 6.729, 13.413], [6.217, 0.642, 10.537], [7.929, 4.779, 9.336], [3.072, 6.487, 8.337], [7.533, 4.379, 7.84], [3.93, 8.162, 17.827], [8.498, 3.562, 5.525], [2.8, 2.696, 7.462], [2.298, 1.355, 9.812], [9.703, -0.14, 16.487], [5.83, 7.44, 11.601], [9.347, 2.106, 7.501], [7.524, 4.675, 6.253], [9.421, 1.304, 15.686], [7.769, 8.031, 7.582], [2.428, 0.791, 12.477], [6.704, 9.218, 7.612], [10.468, 6.582, 8.755], [9.717, 8.951, 11.988], [3.265, 4.152, 5.378], [8.193, 6.123, 5.869], [9.105, 8.671, 5.342], [2.46, 0.211, 10.986], [3.922, 9.951, 10.778], [9.001, 0.836, 9.682], [8.881, 2.125, 10.774], [9.963, 10.041, 5.655], [0.976, 9.902, 5.135], [5.645, 8.907, 6.427], [2.952, 1.328, 8.327], [7.915, 1.614, 12.015], [5.183, 2.316, 12.32], [5.328, 6.19, 10.66], [6.34, 1.206, 12.08], [0.425, 8.372, 11.163], [4.778, 2.817, 13.836], [9.427, 5.442, 9.225], [2.338, 2.895, 5.906], [10.314, 2.527, 11.316], [3.984, 6.552, 9.74], [6.761, 5.794, 9.837], [3.351, 7.867, 7.502], [0.69, 3.065, 5.774], [9.98, 10.101, 7.277], [4.397, 5.188, 6.016], [5.08, 10.348, 9.732], [5.911, 9.118, 9.053], [5.12, 5.02, 11.735], [5.934, 4.643, 5.813], [2.359, 10.478, 5.75], [3.961, 5.355, 7.585], [3.424, 9.337, 5.328], [2.252, 0.192, 7.382], [2.692, 1.472, 5.156], [4.458, 0.77, 8.591], [8.807, 7.499, 6.475], [10.143, 7.243, 7.338], [4.354, 6.725, 5.401], [10.3, 7.782, 9.794], [6.199, 3.2, 14.533], [8.058, 3.4, 10.165], [9.003, 0.622, 8.058], [7.481, 0.161, 7.629], [2.91, 7.242, 13.845], [3.636, 4.653, 23.206], [4.786, 2.902, 23.63], [7.667, 8.298, 19.514], [5.15, 6.354, 17.764], [-0.115, 3.071, 18.394], [-0.103, 9.886, 18.357], [10.035, 2.912, 23.634], [1.172, 9.847, 19.995], [3.923, 6.325, 19.546], [6.57, 5.019, 17.837], [2.343, 2.91, 23.581], [5.431, 10.001, 15.954], [5.106, 4.654, 21.817], [9.319, 4.898, 18.7], [6.819, 6.473, 19.971], [5.105, 8.155, 21.814], [10.032, 9.911, 23.629], [5.034, 9.812, 18.13], [7.59, 9.909, 23.58], [7.632, 8.159, 21.623], [5.106, 1.157, 21.812], [8.812, 2.633, 19.544], [2.341, 9.907, 23.577], [8.844, -0.315, 19.574], [1.97, 6.973, 16.224], [2.385, 1.162, 21.622], [4.307, 1.506, 14.675], [2.383, 8.161, 21.617], [3.578, 5.168, 17.3], [4.783, 9.906, 23.627], [4.78, 6.404, 23.629], [0.082, 7.381, 14.132], [6.037, 1.525, 15.902], [0.971, 9.912, 22.104], [2.444, 1.114, 19.502], [7.634, 4.658, 21.625], [10.031, 6.408, 23.63], [0.902, 1.182, 18.201], [7.589, 6.412, 23.58], [1.232, 4.421, 17.761], [6.224, 2.906, 22.105], [7.465, 1.218, 19.548], [0.974, 2.912, 22.106], [6.306, 9.847, 19.928], [3.849, 1.044, 17.868], [7.635, 1.161, 21.624], [2.438, 9.325, 15.776], [7.593, 2.909, 23.582], [2.561, 4.773, 19.264], [3.633, 8.155, 23.203], [8.884, 8.158, 23.208], [7.528, 4.526, 19.45], [6.22, 6.405, 22.105], [8.887, 4.658, 23.209], [2.339, 6.41, 23.573], [3.639, 1.155, 23.205], [1.327, 6.44, 19.811], [3.249, 5.643, 15.314], [6.222, 9.907, 22.104], [-0.145, 8.161, 21.818], [6.336, 2.877, 19.993], [1.27, 2.969, 20.0], [3.631, 2.954, 19.068], [3.654, 9.889, 19.684], [8.887, 1.161, 23.209], [2.666, 8.052, 19.498], [-0.143, 1.164, 21.818], [2.384, 4.656, 21.62], [0.969, 6.41, 22.102], [6.469, 8.203, 17.864], [6.686, 0.718, 17.75], [-0.145, 4.66, 21.816], [2.047, 8.315, 16.532], [-0.114, 6.343, 17.298], [6.341, 5.586, 13.545], [6.137, -0.101, 13.005], [7.846, 7.989, 13.77], [-0.048, 1.626, 14.515], [7.703, 9.025, 15.931], [1.221, 7.114, 11.843], [8.64, 5.581, 13.31], [9.403, 2.516, 16.755], [4.278, 2.381, 17.982], [1.447, 5.183, 13.936], [3.746, 4.027, 14.058], [5.153, 2.867, 17.127], [1.377, 8.521, 17.798], [5.053, 6.449, 15.567], [3.814, 9.705, 14.056], [7.556, 8.95, 11.592], [1.112, 2.818, 13.093], [9.18, 8.136, 18.21]]}, "run_times": ["melt and quench of 2 cells with the learned potential PET-MAD, 64 runs (164 atoms): 2,073 to 5,187 s each on 4 vCPUs (AMD EPYC, Intel Xeon).", "r²SCAN relaxation, 127 runs (164 atoms): 141 to 1,256 s each on 16 vCPUs (AMD EPYC, Intel Xeon).", "HSE06 single point, 4 runs (164 atoms): 614 to 1,033 s each on 16 vCPUs (Intel Xeon)."]}